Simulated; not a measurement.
{"formula": "HfZrO4", "space_group": "Cmmm", "property": "point defect", "of": {"defect": "Zr on Hf's site"}, "method": {"name": "HSE06 supercell at one k-point, with the atoms relaxed from where r²SCAN left them after a search in PBEsol, and corrected for its size, with r²SCAN's changes of energy in a larger supercell of 144 atoms", "program": "VASP 6.6.1, with our DFT code for the band gap and the permittivities, and pydefect 0.10.1 for the correction", "known_error": "This sort of defect wasn't checked systematically, but donors' levels deeper than 0.1 eV were 0.3 eV from measured ones on average, and anion vacancies' 0.5 eV; those tests had no larger supercell and no relaxation in the hybrid."}, "notes": ["Charges from +2 to −2 were calculated, in a supercell of 72 atoms whose images lie 9.7 Å apart. There, at one mean-value k-point, away from Γ, VASP relaxed 17 defect structures with PBEsol, and then, with r²SCAN, the best at each charge that the defect held. A relaxation stops, often at its first step in the second functional, once it is predicted to gain under 4 meV more in the first or 8 meV in the second, and that gain is counted. One that runs out of steps may have up to 50 meV left. The size correction (after Kumagai and Oba) uses a static permittivity of 27 to 32 by axis.", "An electron that might trap itself beside it wasn't sought.", "The remaining notes are on the crystal's structure and ground state.", "The gap in r²SCAN is typically 20 to 30% too narrow, by our tests."], "caution": "Some of these results are doubtful; see the notes after them.", "values": {"stable_charges": null, "transition_levels": null}, "structure": {"cell": {"a": 6.856, "b": 6.871, "c": 3.238}, "sites": [["Hf", "2a", 0, 0, 0], ["Zr", "2c", 0.5, 0, 0.5], ["O", "4g", 0.3043, 0, 0], ["O", "4j", 0, 0.1935, 0.5]], "relaxed_in": "r²SCAN", "starting_structure": "a calculated one from the Materials Project"}, "ground_state": {"method": "r²SCAN", "program": "our DFT code", "energy_above_hull_meV_per_atom": 52, "magnetic_order": "none"}, "notes_on_the_results": {"notes": ["VASP then relaxed the perfect cell and four of the defect's structures in HSE06, on the same lattice. The perfect cell's atoms moved by up to 0.01 Å, which gained 0.01 eV, and the defect's structures were given the same moves beforehand. The valence-band top is the perfect cell's highest level, moved by r²SCAN's step from its k-point to the true top. The gap of 5.31 eV is HSE06's by our DFT code on r²SCAN's structure, plus the 0.01 eV by which relaxing widened it at the cell's k-point. These values leave out spin–orbit coupling, which hardly changes the ground state's gap.", "With r²SCAN, VASP also relaxed the states that are stable or nearly so in a larger supercell, of 144 atoms whose images lie 13.7 Å apart, and corrected them likewise. That changed their energies by −0.01 eV at +1 and 0.00 eV at 0. HSE06 wasn't run in that cell, and its energies at those charges are given the same changes.", "Its levels in HSE06 aren't settled, since the study in r²SCAN, with self-interaction taken out, traps a hole on it, and the hybrid binds it less than that study does, and by under 0.6 eV if at all, starting from a structure from that study.", "Counting from the valence-band top, the study from r²SCAN's energies, in HSE06's gap of 5.30 eV on r²SCAN's structure, has (+1/0) at 0.34 eV. That study's energy at a charge of +1 isn't plain r²SCAN's, whose self-interaction tends to spread a carrier. The trapped hole's energy is taken from its orbital, as calculated in the same structure without that carrier. Not all of that study's levels are settled.", "These further numbers aren't settled. By HSE06's own states, at +2, +1, 0 and −2, the metastable (+1/0) lies 0.12 eV above the valence-band top, (+2/0) lies 0.13 eV above the valence-band top and (0/−2) lies 0.03 eV below the conduction-band bottom.", "The remaining notes are on the crystal's structure and ground state.", "Another structure of this formula, one from the Materials Project in space group I4_1md, lies 15 meV per atom below the crystal."]}, "run_times": {"this_property": ["Our DFT code, r²SCAN single point (6 atoms, 128 k-points): 6 s on 4 vCPUs (AMD EPYC).", "Our DFT code, HSE06 single point (6 atoms, 64 k-points): 6 s on 16 vCPUs (AMD EPYC).", "Our DFT code, r²SCAN single point with band energies (6 atoms, 216 k-points, bands at 4 k-points): 4 s on 4 vCPUs (AMD EPYC).", "Our DFT code, r²SCAN DFPT Γ-point phonons, permittivity and Born charges with their ground state (6 atoms, 128 k-points, 128-point k-mesh for the density and further k-points of its own for the field's response): 28 s on 4 vCPUs (AMD EPYC).", "pydefect, finite-size charge corrections, 25 runs: 2 to 4 s each on 4 vCPUs, summing to 61 s.", "Its runs, timed or not, include those on the perfect crystal, and the semilocal search for the defect's structures."]}}